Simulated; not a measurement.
{"formula": "Fr4H3F", "space_group": "Pm-3m", "property": "spin–orbit splittings at the band edges", "method": {"name": "r²SCAN with spin–orbit coupling", "program": "dft", "known_error": "In our tests on 11 semiconductors with no atom heavier than tellurium, r²SCAN's split-off energies were typically 5% under the measured ones (in Carrier and Wei, arXiv:cond-mat/0403409), while its gaps are usually too narrow, and its spin splittings have had only one test against measurement (Sakano et al., arXiv:1205.3005)."}, "notes": ["The bands, and so the gap, were made self-consistent with spin–orbit coupling, with no atom moved.", "The crystal has an inversion, which with time reversal keeps every level twofold, so no band's spins are split.", "The remaining notes are on the crystal's structure and ground state.", "Nearly all the compounds of Fr from which the hull is built are copies of like elements' compounds, so a missing competing phase is likelier than usual.", "The gap in r²SCAN+rVV10 is typically 20 to 30% too narrow, by our tests."], "structure": {"cell": {"a": 6.285}, "sites": [["Fr", "1a", 0, 0, 0], ["Fr", "3c", 0, 0.5, 0.5], ["H", "3d", 0.5, 0, 0], ["F", "1b", 0.5, 0.5, 0.5]], "relaxed_in": "r²SCAN+rVV10", "starting_structure": "a guess, made by putting other elements into another crystal's structure, with its cell estimated from like compounds, by learned potentials and a fit to DFT's volumes"}, "values": {"r²SCAN_gap_without_the_coupling_eV": 2.16, "r²SCAN_gap_with_the_coupling_eV": 2.14, "valence_top_at": "R", "conduction_bottom_at": "R", "valence_split_off_energy_eV": 0.0, "valence_spin_splitting_meV": 0, "valence_spin_splitting_coefficient_α_eV_Å": 0, "conduction_spin_splitting_meV": 0, "conduction_spin_splitting_coefficient_α_eV_Å": 0}, "ground_state": {"method": "r²SCAN+rVV10", "program": "dft", "energy_above_hull_meV_per_atom": 5, "magnetic_order": "none"}, "notes_on_the_results": {"notes": ["Without the coupling, the valence edge at R is a threefold level. The coupling splits it by under 3.0 meV.", "Without the coupling, the conduction edge isn't a threefold level that lies clear of the other bands, so it gets no split-off energy."]}, "run_times": {"this_property": ["r²SCAN single point, 2 runs (8 atoms): 9 s (54 k-points) and 16 s (256 k-points) on 4 vCPUs (Intel Xeon).", "r²SCAN single point with band energies, 2 runs (8 atoms, 54 k-points): 10 s (bands at 2 k-points) and 13 s (bands at 19 k-points) on 4 vCPUs (Intel Xeon).", "r²SCAN+SOC single point with band energies (8 atoms, 54 k-points, with a search for the band edges over many further k-points): 54 s on 16 vCPUs (Intel Xeon).", "Together these used 18 vCPU-minutes."]}}